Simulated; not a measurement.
{"reaction": "Y(NEt2)3 → YH(NEt2)2 + EtN=CHMe", "what": "β-Hydride elimination from NEt2 in tris(diethylamido)yttrium, in the gas", "ligands": {"NEt2": "diethylamido"}, "about": "Each species is calculated as one uncharged molecule in vacuum, in its lowest form found, whatever its form in a real solid, liquid or vapour. Molecules are chosen to fill series, and some have never been made.", "series": ["β-Hydride elimination from NEt2 in M(NEt2)3, in the gas", "β-Hydride elimination from X in YX3, in the gas"], "method": {"program": "The DFT code, in Gaussian basis sets, with all electrons and scalar relativity (X2C).", "structures": "Shapes, conformers and spins were searched with the learned potential OrbMol-v2. The lowest few of each spin were then relaxed in PBE0-D3(BJ), which also gave the harmonic vibrations. That used x2c-TZVPPall on C and H, and the energies' basis on other atoms.", "energies": "Single points on those structures, each with a search for lower electronic states, in x2c-TZVPPall (quadruple zeta from K on) with added diffuse functions, and with no counterpoise correction. Open shells are unrestricted, and so is a singlet where that lowers it. Each species has the spin that is lowest in ωB97M-V, which is the main method. ωB97M(2) is a double hybrid.", "CCSD(T)": "On restricted Hartree–Fock orbitals, in x2c-TZVPPall, plus MP2's change on going to x2c-QZVPPall with added diffuse functions. Hf to Hg instead have cc-pwCVTZ-PP and cc-pwCVQZ-PP, with core potentials. The valence is correlated, with any shells just under it, and the rest is frozen. It isn't extrapolated to a complete basis.", "thermal_terms": "An ideal gas at 1 bar, of rigid rotors with PBE0-D3(BJ)'s unscaled harmonic vibrations. The entropy of modes under about 100 cm⁻¹ is damped by Grimme's formula. Only one conformer counts, so entropies and free energies of floppy molecules are rough. All the methods share these terms, and the spin–orbit shift.", "charges_and_bond_orders": "Intrinsic charges and spin populations come from the DFT code's own form of intrinsic atomic orbitals, and bond orders are Wiberg–Mayer indices in similar orbitals.", "spin_orbit_coupling": "Its shift is that of self-consistent two-component PBE0, in a triple-zeta basis with spin–orbit core potentials on heavy atoms. A light degenerate radical has its first-order lowering instead, and a free F, Cl or Br atom has its hydride's shift plus that lowering (an atom's from the DFT code's built-in PBE atom)."}, "check_against_measurements": "This kind of step is unchecked, as the check had no such case. On 16 measured enthalpies of reductive elimination (of H2, CH4, SiH4 or a halogen, mostly from groups 13 and 14), ωB97M-V is off by a mean of 11 kJ/mol (3.7%), and passes the marks that were set beforehand.", "check_of_the_search": "Of 139 random reactions that were searched again, with 2.5 times the effort and other random starts, 0 of 263 species and 2 of 32 saddles came out over 4 kJ/mol lower. The largest fall in a barrier was 41 kJ/mol (13%). The reaction enthalpies moved by a mean of 0.1 kJ/mol (0.04%). That leaves out 1 whose repeat hadn't ended.", "products_less_reactants": {"enthalpy_at_298_K_kJ_per_mol": {"ωB97M-V": 181.4, "PBE0-D3(BJ)": 191.3, "r²SCAN-D4": 186.8, "ωB97M(2)": 183.8, "CCSD(T)": 185.3}, "agreement": "The 5 values agree on its sign. They span 10 kJ/mol, or 5% of ωB97M-V's.", "its_parts_kJ_per_mol": {"ωB97M-V electronic energy": 199.9, "spin–orbit shift": 0.0, "PBE0-D3(BJ) zero-point energy": -19.3, "heating to 298 K": 0.8}, "PBE0-D3(BJ)_entropy_at_298_K_J_per_mol_K": 211, "ωB97M-V_Gibbs_energy_at_1_bar_kJ_per_mol": {"298 K": 119, "500 K": 73, "700 K": 27}, "D3(BJ)_dispersion's_part_of_PBE0's_value_kJ_per_mol": 29.8}, "barrier": {"path": "One step, in the reactant's spin, in which a hydrogen moves from the ligand's β carbon to the centre, through a four-membered ring. No other mechanism was searched, and one may be faster.", "search": "It's the lowest found in 48 tries with the learned potential OrbMol-v2, refined in PBE0-D3(BJ). It was followed downhill to both sides in PBE0-D3(BJ) too.", "check_against_measurements": "This reaction counts as unchecked, as the check had too few cases like it. A check on 9 measured activation energies (of β-hydride elimination from alkyls of B, Al and Ga, and of the decay of SiH4, Si2H6 and GeH4) missed its marks, as only 5 gave a saddle in PBE0. With ωB97M-V added for such saddles, 9 of the same cases give one, and ωB97M-V is off by a mean of 10 kJ/mol (6.3%), and most on Si2H6, whose saddle lies under its products. Its changes between like molecules are 83% off, and too few are clear for a verdict.", "notes": ["In enthalpy the saddle lies below the separate products, so parting those takes more than this barrier."], "from_the_separate_reactants_to_the_saddle_without_tunnelling": {"enthalpy_at_298_K_kJ_per_mol": {"ωB97M-V": 90.4, "PBE0-D3(BJ)": 98.1, "r²SCAN-D4": 90.9, "ωB97M(2)": 93.5, "CCSD(T)": 92.2}, "agreement": "The 5 values agree on its sign. They span 8 kJ/mol, or 9% of ωB97M-V's.", "its_parts_kJ_per_mol": {"ωB97M-V electronic energy": 104.7, "spin–orbit shift": 0.0, "PBE0-D3(BJ) zero-point energy": -13.8, "heating to 298 K": -0.5}, "PBE0-D3(BJ)_entropy_at_298_K_J_per_mol_K": 6, "ωB97M-V_Gibbs_energy_at_1_bar_kJ_per_mol": {"298 K": 89, "500 K": 87, "700 K": 86}, "D3(BJ)_dispersion's_part_of_PBE0's_value_kJ_per_mol": 2.3}, "saddle_in_PBE0-D3(BJ)": {"imaginary_wavenumber_cm⁻¹": 230, "breaking": [{"bond": "C–H", "length_Å": 2.232, "order": 0.13}, {"bond": "Y–N", "length_Å": 2.379, "order": 0.41}], "forming": [{"bond": "Y–H", "length_Å": 2.082, "order": 0.6}], "moving_hydrogen's_intrinsic_charge_e": -0.39, "centre's_intrinsic_charge_e": 1.1, "atoms_Å": "Y 0.000 0.000 0.000; C 1.067 -2.003 2.439; C -0.277 -1.468 2.890; N -0.893 -0.622 1.902; C -2.198 -0.208 2.344; C -2.822 0.828 1.428; H 0.959 -2.630 1.547; H 1.758 -1.189 2.199; H 1.529 -2.618 3.212; H -0.934 -2.324 3.130; H -0.145 -0.929 3.845; H -2.148 0.215 3.363; H -2.884 -1.072 2.427; H -3.814 1.118 1.778; H -2.214 1.738 1.386; H -2.937 0.465 0.402; C 1.047 2.550 0.716; C 2.350 1.857 0.339; N 2.124 0.494 -0.063; C 3.361 -0.180 -0.341; C 3.162 -1.625 -0.756; H 0.574 2.070 1.585; H 0.336 2.576 -0.126; H 1.209 3.591 0.996; H 2.841 2.441 -0.460; H 3.032 1.912 1.206; H 4.028 -0.156 0.540; H 3.920 0.344 -1.138; H 2.538 -1.703 -1.650; H 2.682 -2.201 0.038; H 4.118 -2.102 -0.978; C 0.326 -0.234 -3.234; C -0.840 -0.858 -2.548; N -0.711 -1.659 -1.550; C -1.901 -2.365 -1.092; C -1.543 -3.748 -0.592; H 1.176 -0.078 -2.566; H 0.044 0.716 -3.681; H 0.649 -0.915 -4.031; H -1.802 -0.780 -3.063; H -1.141 1.033 -1.402; H -2.642 -2.419 -1.898; H -2.359 -1.802 -0.269; H -2.436 -4.273 -0.252; H -0.850 -3.680 0.248; H -1.071 -4.339 -1.378"}}, "rates": {"method": "Transition-state theory for this one path, with no tunnelling or recrossing. It's capped where the step or its reverse would outrun the collisions of hard spheres 5 Å across. It's the forward rate alone, in the high-pressure limit, so a small molecule at a reactor's pressure can be far slower, and a surface far faster. The rates aren't checked against measurements, and an error of 10 kJ/mol changes one 8-fold at 300 °C. The methods share their entropies, whose error can be tenfold too, and isn't in the spread.", "200 °C": {"log10_of_the_rate_per_s": {"ωB97M-V": 1.0, "PBE0-D3(BJ)": -0.1, "r²SCAN-D4": 0.4, "ωB97M(2)": 0.7, "CCSD(T)": 0.6}, "spread_across_methods_in_powers_of_ten": 1.1, "in_ωB97M-V": {"set_by": "the products' parting", "ΔH_kJ_per_mol": 181, "log10_of_the_prefactor_of_exp(−ΔH/RT)_per_s": 21.0}}, "300 °C": {"log10_of_the_rate_per_s": {"ωB97M-V": 4.6, "PBE0-D3(BJ)": 3.7, "r²SCAN-D4": 4.1, "ωB97M(2)": 4.4, "CCSD(T)": 4.2}, "spread_across_methods_in_powers_of_ten": 0.9, "in_ωB97M-V": {"set_by": "the products' parting", "ΔH_kJ_per_mol": 180, "log10_of_the_prefactor_of_exp(−ΔH/RT)_per_s": 21.0}}, "400 °C": {"log10_of_the_rate_per_s": {"ωB97M-V": 6.5, "PBE0-D3(BJ)": 5.9, "r²SCAN-D4": 6.4, "ωB97M(2)": 6.2, "CCSD(T)": 6.3}, "spread_across_methods_in_powers_of_ten": 0.6, "in_ωB97M-V": {"set_by": "the saddle", "ΔH_kJ_per_mol": 91, "log10_of_the_prefactor_of_exp(−ΔH/RT)_per_s": 13.5}}}, "species": [{"species": "Y(NEt2)3", "name": "tris(diethylamido)yttrium", "formula": "C12H30N3Y", "spin": "singlet", "starts_relaxed": {"by the learned potential": 64, "by DFT, until clearly higher": 2}, "in_PBE0-D3(BJ)": {"bonds_to_the_centre": [{"ligand": "NEt2", "count": 3, "distances_Å": {"Y–N": 2.173}, "bond_order": 0.83, "relaxed_force_constant_N_per_m": 200, "ligand's_intrinsic_charge_e": -0.39}], "angles_degrees": {"N–Y–N": [114]}, "centre's_charge_e": {"intrinsic": 1.18, "Bader": 2.09}, "dipole_moment_D": 3.32, "highest_filled_level_eV": -5.07, "orbital_gap_eV": 4.34, "zero_point_energy_kJ_per_mol": 1079.8, "entropy_at_298_K_J_per_mol_K": 665, "strongest_harmonic_infrared_bands_[cm⁻¹,km/mol]": [[1198, 285], [1221, 253], [2920, 1116], [2967, 138], [3124, 171]], "atoms_Å": "Y 0.000 0.000 0.000; C 0.693 -0.751 2.752; C -0.566 0.071 2.994; N -1.183 0.474 1.760; C -2.424 1.158 1.987; C -3.060 1.639 0.698; H 0.462 -1.676 2.200; H 1.459 -0.178 2.210; H 1.155 -1.070 3.686; H -1.259 -0.532 3.608; H -0.297 0.940 3.623; H -2.271 2.027 2.652; H -3.141 0.509 2.521; H -4.013 2.134 0.892; H -2.411 2.356 0.187; H -3.238 0.808 0.011; C 1.026 3.254 0.933; C 2.134 2.564 0.164; N 1.776 1.231 -0.229; C 2.815 0.609 -1.003; C 2.482 -0.841 -1.326; H 0.751 2.687 1.826; H 0.128 3.355 0.318; H 1.329 4.256 1.245; H 2.385 3.176 -0.722; H 3.051 2.560 0.781; H 3.780 0.630 -0.465; H 2.997 1.144 -1.953; H 1.569 -0.927 -1.932; H 2.375 -1.438 -0.407; H 3.275 -1.320 -1.901; C -0.587 1.897 -2.927; C -1.383 0.608 -2.979; N -1.171 -0.209 -1.818; C -1.973 -1.402 -1.856; C -1.669 -2.321 -0.681; H -0.889 2.508 -2.071; H -0.742 2.490 -3.830; H 0.483 1.698 -2.827; H -1.118 0.059 -3.901; H -2.454 0.857 -3.088; H -1.803 -1.967 -2.790; H -3.055 -1.172 -1.846; H -2.264 -3.233 -0.716; H -1.894 -1.843 0.283; H -0.617 -2.648 -0.696"}}, {"species": "YH(NEt2)2", "name": "bis(diethylamido)hydridoyttrium", "formula": "C8H21N2Y", "spin": "singlet", "starts_relaxed": {"by the learned potential": 68, "by DFT, until clearly higher": 2}, "in_PBE0-D3(BJ)": {"bonds_to_the_centre": [{"ligand": "H", "count": 1, "distances_Å": {"Y–H": 2.029}, "bond_order": 0.76, "relaxed_force_constant_N_per_m": 106, "ligand's_intrinsic_charge_e": -0.43}, {"ligand": "NEt2", "count": 2, "distances_Å": {"Y–N": 2.152}, "bond_order": 0.88, "relaxed_force_constant_N_per_m": 211, "ligand's_intrinsic_charge_e": -0.37}], "angles_degrees": {"H–Y–N": [115, 118], "N–Y–N": [115]}, "centre's_charge_e": {"intrinsic": 1.17, "Bader": 2.06}, "dipole_moment_D": 3.56, "highest_filled_level_eV": -5.57, "orbital_gap_eV": 4.57, "zero_point_energy_kJ_per_mol": 732.5, "entropy_at_298_K_J_per_mol_K": 546, "strongest_harmonic_infrared_bands_[cm⁻¹,km/mol]": [[518, 238], [1223, 243], [1366, 507], [2936, 356], [2943, 248]], "atoms_Å": "Y 0.000 0.000 0.000; H -1.659 -1.166 0.073; C 1.325 -2.498 -0.708; C 1.703 -1.628 -1.899; N 1.239 -0.272 -1.739; C 1.753 0.585 -2.774; C 1.239 2.006 -2.661; H 1.790 -2.124 0.218; H 0.237 -2.570 -0.569; H 1.686 -3.519 -0.827; H 1.302 -2.091 -2.816; H 2.800 -1.654 -2.008; H 2.857 0.599 -2.753; H 1.486 0.188 -3.768; H 1.669 2.638 -3.440; H 1.489 2.442 -1.691; H 0.152 2.038 -2.768; C -2.304 2.458 -0.374; C -1.167 3.025 0.455; N -0.159 2.032 0.690; C 0.975 2.532 1.415; C 1.985 1.422 1.669; H -2.758 1.593 0.118; H -1.948 2.142 -1.361; H -3.089 3.197 -0.539; H -0.742 3.899 -0.069; H -1.570 3.416 1.405; H 0.676 2.962 2.386; H 1.483 3.349 0.872; H 2.854 1.776 2.223; H 1.546 0.619 2.281; H 2.374 1.003 0.729"}}, {"species": "EtN=CHMe", "name": "N-ethylethanimine", "formula": "C4H9N", "smiles": "CC=NCC", "spin": "singlet"}], "run_times": ["search over shapes, conformers and spins, with the learned potential OrbMol-v2, 3 runs (14 to 46 atoms): 39 to 1,178 s each on 4 vCPUs (AMD EPYC).", "PBE0-D3(BJ) relaxations and vibrations, in the DFT code, 2 runs (32 to 46 atoms): 521 to 730 s each on 16 vCPUs (AMD EPYC).", "single points in four functionals, with PBE0's charges and bond orders, in the DFT code, 3 runs (32 to 46 atoms): 210 to 534 s each on 16 vCPUs (AMD EPYC).", "PBE0-D3(BJ) relaxations and vibrations, in the DFT code (14 atoms): 23 s on 4 vCPUs (AMD EPYC).", "single points in four functionals, with PBE0's charges and bond orders, in the DFT code (14 atoms): 47 s on 4 vCPUs (AMD EPYC).", "PBE0 single points without and with spin–orbit coupling, in the DFT code, 2 runs (46 atoms): 53 to 68 s each on 16 vCPUs (AMD EPYC).", "CCSD(T) in a triple-zeta basis, and MP2 in a quadruple-zeta one, in the DFT code, 3 runs (32 to 46 atoms): 71 to 221 s each on one H200.", "PBE0 single points without and with spin–orbit coupling, in the DFT code (32 atoms): 47 s on 8 vCPUs (AMD EPYC).", "PBE0 single points without and with spin–orbit coupling, in the DFT code (14 atoms): 5 s on 4 vCPUs (AMD EPYC).", "CCSD(T) in a triple-zeta basis, and MP2 in a quadruple-zeta one, in the DFT code (14 atoms): 19 s on 16 vCPUs (AMD EPYC).", "search for the saddle point, with the learned potential OrbMol-v2 (46 atoms): 3,265 s on 4 vCPUs (AMD EPYC).", "PBE0-D3(BJ) saddle search and vibrations, in the DFT code (46 atoms): 1,942 s on 16 vCPUs (AMD EPYC)."]}